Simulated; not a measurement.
{"formula": "BaLa2PtO5", "space_group": "P4/mbm", "property": "point defect", "of": {"defect": "O vacancy", "site": ["O", "2b", 0, 0, 0.5]}, "method": {"name": "DD-RSH-CAM supercell at one k-point, with the atoms held where r²SCAN left them after a search in PBEsol, and corrected for its size", "program": "VASP 6.6.1, with our DFT code for the band gap and the permittivities, and pydefect 0.10.1 for the correction", "known_error": "Seven anion vacancies' levels were 0.2 eV from measured ones on average."}, "notes": ["The remaining notes are on the crystal's structure and ground state.", "In our tests on compounds of Rh, Ir, Pd, Pt or Au with oxygen or a halogen, the gap in r²SCAN was typically 30 to 50% narrower than HSE06's, which may itself be too wide.", "With spin–orbit coupling a gap in r²SCAN is usually too narrow, so it needn't be nearer the real one than the gap without."], "caution": "Some of these results are doubtful; see the notes after them.", "structure": {"cell": {"a": 6.908, "c": 5.945}, "sites": [["Ba", "2a", 0, 0, 0], ["La", "4h", 0.1753, 0.6753, 0.5], ["Pt", "2d", 0, 0.5, 0], ["O", "2b", 0, 0, 0.5], ["O", "8k", 0.3586, 0.8586, 0.2464]], "relaxed_in": "r²SCAN", "starting_structure": "a measured one from the Crystallography Open Database"}, "values": {"host_band_gap_eV": 4.59, "stable_charges": [2, 0], "further_charges_may_be_stable": true, "transition_levels": [{"charges": "+2/0", "above_valence_band_eV": 2.37, "below_conduction_band_eV": 2.22}]}, "ground_state": {"method": "r²SCAN", "program": "our DFT code", "energy_above_hull_meV_per_atom": 0, "magnetic_order": "none"}, "notes_on_the_results": {"notes": ["Charges from +2 to 0 were calculated, in a supercell of 72 atoms whose images lie 11.4 Å apart. There, at one mean-value k-point, away from Γ, VASP relaxed eight defect structures with PBEsol, and then, with r²SCAN, the best at each charge that the defect held. A relaxation stops, often at its first step in the second functional, once it is predicted to gain under 4 meV more in the first or 8 meV in the second, and that gain is counted. One that runs out of steps may have up to 50 meV left. The size correction (after Kumagai and Oba) uses a static permittivity of 27 to 31 by axis. Of two sites it is on the one that is lowest at a charge of +2, by 1.61 eV in PBEsol. Its other charges were started only there, and on another site its levels may differ.", "VASP then ran DD-RSH-CAM on three of the defect's structures and on the perfect cell, with the atoms held. Those are the states that were stable in r²SCAN or might become so, and the hybrid hasn't tested any other charge. The valence-band top is the perfect cell's highest level, moved by r²SCAN's step from its k-point to the true top, and the gap of 4.6 eV is DD-RSH-CAM's by our DFT code. These values leave out spin–orbit coupling, which narrows the ground state's gap by 0.14 eV. DD-RSH-CAM's share of exact exchange falls from 100% at short range to 19% at long range, which is the inverse of the crystal's electronic permittivity, and is half way between at 0.3 Å. Where a band edge is made of d levels whose shell isn't full, DD-RSH-CAM's gap can be far too wide: by 1 to 3 eV in the monoxides from MnO to NiO (Liu et al., 2020, J. Phys.: Condens. Matter 32, 015502). In our tests it is 0.7 eV too wide in TiO₂, whose shell is empty, and in LiCoO₂, whose cobalt has no moment, it is 6.5 eV where HSE06 gives 4.2.", "As the Fermi level rises through the gap, the defect's charge goes from +2 to 0. (+2/0) lies 2.37 eV above the valence-band top and 2.22 eV below the conduction-band bottom. It takes more than one electron at once (negative U), and there the charge +1 lies 0.66 eV higher. No negative state was found to be stable in the gap.", "Counting from the valence-band top, the study from r²SCAN's energies, in HSE06's gap of 3.7 eV, has (+2/0) at 1.57 eV. That puts (+2/0) 2.10 eV below HSE06's conduction-band bottom.", "At a charge of +2, its 4 nearest La (at first 2.55 Å away) move about 0.15 Å outwards, its 2 nearest Ba (at first 2.97 Å away) move about 0.15 Å outwards, and its 8 nearest O (at first 3.06 Å away) move about 0.15 Å inwards. At a charge of 0, one O atom nearby moves 2.9 Å, into the empty site (so that the vacancy is then on that atom's site), and then has 4 La at 2.50 to 2.60 Å, 2 Ba at 2.89 to 3.12 Å and 4 O at 3.01 to 3.05 Å.", "Much of the conduction-band bottom lies on La, whose 4f levels r²SCAN misplaces, so the defect's levels are less sure than usual. No run was made at a negative charge, since the search stops where PBEsol shows no level of the defect's own for more electrons, so such a state isn't ruled out.", "At a charge of 0 the vacancy has moved from the site that is named to a neighbouring one, which may be of another kind. Only the nearest neighbours are listed, so longer bonds may be left out."]}, "run_times": {"this_property": ["Our DFT code, r²SCAN DFPT permittivity and Born charges with their ground state (18 atoms, 36 k-points, further k-points of its own for the field's response): 19 s on 16 vCPUs (AMD EPYC).", "Our DFT code, RPA@r²SCAN dielectric matrix at one q-point with its ground state (18 atoms, 2 k-points, 1,183 empty bands, 150 eV screening cutoff): 22 s on 16 vCPUs (AMD EPYC).", "Our DFT code, DD-RSH-CAM single point (18 atoms, 36 k-points): 52 s on 16 vCPUs (AMD EPYC).", "Our DFT code, DD-RSH-CAM's screened stand-in single point with band energies (18 atoms, 36 k-points, bands at 4 k-points): 2.1 min on 16 vCPUs (AMD EPYC).", "Our DFT code, r²SCAN single point (18 atoms, 36 k-points): 10 s on 4 vCPUs (AMD EPYC).", "Our DFT code, HSE06 single point with band energies (18 atoms, 36 k-points, bands at 4 k-points): 2.1 min on 16 vCPUs (AMD EPYC).", "Our DFT code, r²SCAN single point with band energies (18 atoms, 5×5×5 k-mesh, bands at 4 k-points): 15 s on 4 vCPUs (AMD EPYC).", "Our DFT code, r²SCAN DFPT Γ-point phonons, permittivity and Born charges with their ground state (18 atoms, 36 k-points, further k-points of its own for the field's response): 43 s on 16 vCPUs (AMD EPYC).", "pydefect, finite-size charge corrections, 10 runs: 2 to 4 s each on 4 vCPUs, summing to 26 s.", "Its runs, timed or not, include those on the perfect crystal, and the semilocal search for the defect's structures."]}}